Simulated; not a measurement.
{"formula": "Cu2CoSiS4", "space_group": "I-42m", "property": "electronic permittivity and Born charges", "method": {"name": "HSE06 perturbation theory, with the ions held, on the structure from r²SCAN, in its magnetic order and averaged over that order's domains", "program": "dft", "known_error": "In our tests of HSE06 on 15 magnetic insulators, beside four in which it gave no value or didn't finish, the electronic permittivity was typically 6% from the measured one, and no crystal's mean error was much over 10%, except in two compounds of Eu, whose values were 20 and 51% too high."}, "notes": ["The structure's stability wasn't tested in HSE06.", "The remaining notes are on the crystal's structure and ground state.", "r²SCAN can choose the wrong magnetic order, or give one to a crystal that really has none."], "caution": "Some of these results are doubtful; see the notes after them.", "values": {"electronic_permittivity": null, "refractive_index": null, "principal_refractive_indices": null, "birefringence": null, "reflectance_below_the_gap": null, "electronic_polarisability_Å3_per_formula_unit": null, "electronic_permittivity_tensor": null, "born_charges_e": null}, "structure": {"cell": {"a": 5.195, "c": 10.418}, "sites": [["Cu", "4d", 0, 0.5, 0.25], ["Co", "2a", 0, 0, 0], ["Si", "2b", 0, 0, 0.5], ["S", "8i", 0.2376, 0.2376, 0.3785]], "relaxed_in": "r²SCAN", "starting_structure": "a measured one from the Crystallography Open Database"}, "ground_state": {"method": "r²SCAN", "program": "dft", "energy_above_hull_meV_per_atom": 0, "magnetic_order": "antiferromagnetic"}, "notes_on_the_results": {"notes": ["The numbers that follow are only as calculated, and are too unsure to count as results. The response to a field didn't converge with the k-points of our usual mesh, and a run on a finer one gave no result.", "Electronic permittivity ε∞, with the ions held: 6.46 in the plane of a and b and 6.54 along c, with a mean of 6.49. Well below the gap and above the vibrations, the mean gives a refractive index of 2.547, and the birefringence is 0.016, with the higher index for a field along c.", "Born charges in e, as means over directions: Cu +0.60, Co +1.83 (principal values +1.21, +2.14 and +2.14), Si +3.01, S −1.51 (principal values −2.31, −1.26 and −0.95).", "Where the gap without exact exchange is narrow or closed, as it is here, HSE06's electronic permittivity can be far off.", "The remaining notes are on the crystal's structure and ground state.", "Without a U, the gap in r²SCAN of a compound with moments on an open d shell can be several times too narrow."]}, "run_times": {"this_property": ["HSE06 single point (16 atoms, 30 k-points, spin-polarised): 4.8 min on 16 vCPUs (AMD EPYC).", "HSE06 DFPT permittivity and Born charges with their ground state (16 atoms, 30 k-points, spin-polarised): 33 min on 32 vCPUs (AMD EPYC).", "PBEsol+U single point, 4 runs (16 atoms, spin-polarised): from 10 s (25 k-points, light settings) to 1.8 min (50 k-points) on 4 vCPUs, summing to 2.6 min.", "PBEsol+U single point (16 atoms, 144 k-points, spin-polarised): 36 s on 16 vCPUs (AMD EPYC).", "PBEsol+U search for the lowest filling of the orbitals, 2 runs (16 atoms, 15 k-points, spin-polarised, light settings): 9 to 10 s each on 4 vCPUs (AMD EPYC).", "PBEsol+U single point with band energies, 2 runs (16 atoms, 144 k-points, spin-polarised): 34 s (bands at 25 k-points) and 67 s (bands at 154 k-points) on 16 vCPUs (AMD EPYC).", "HSE06 DFPT permittivity and Born charges with their ground state, unfinished (16 atoms, 144 k-points, spin-polarised): 10 h on 32 vCPUs (AMD EPYC).", "Together these used 352 vCPU-hours."]}}